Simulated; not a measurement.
{"formula": "RbNaZn2P2", "space_group": "P-3m1", "property": "point defect", "of": {"defect": "interstitial H"}, "method": {"name": "r²SCAN supercell at one k-point, searched from several starting structures in PBEsol, corrected for its size, and set against HSE06's band edges", "program": "VASP 6.6.1, with our DFT code for the band edges and the permittivity, and pydefect 0.10.1 for the correction", "known_error": "Hydrogen's levels were 0.07 eV from measured ones on average in eight semiconductors; formation energies were 0.5 eV off for Schottky and Frenkel pairs, nearly all in halides, and a like calculation of neutral oxygen vacancies was 0.8 eV off."}, "notes": ["Charges from +1 to −1 were calculated, in a supercell of 54 atoms whose images lie 11.9 Å apart. There, at one mean-value k-point, away from Γ, VASP relaxed eleven defect structures with PBEsol, and then, with r²SCAN, the best at each charge that the defect held. A relaxation stops, often at its first step in the second functional, once it is predicted to gain under 4 meV more in the first or 8 meV in the second, and that gain is counted. One that runs out of steps may have up to 50 meV left. The size correction (after Kumagai and Oba) uses a static permittivity of 8.8 to 13.1 by axis.", "H₂ is taken as no richer than at 1000 K and 1 bar, and all else is at 0 K.", "Only its likeliest places were calculated, so a lower one may have been missed. Only the nearest neighbours are listed, so longer bonds may be left out.", "The remaining notes are on the crystal's structure and ground state.", "The gap in r²SCAN is typically 20 to 30% too narrow, by our tests."], "caution": "Some of these results are doubtful; see the notes after them.", "values": {"host_band_gap_eV": 1.61, "stable_charges": [1, -1], "further_charges_may_be_stable": true, "transition_levels": [{"charges": "+1/-1", "above_valence_band_eV": 0.72, "below_conduction_band_eV": 0.9}], "formation_energy_with_fermi_level_at_valence_band_top_eV": {"+1": 0.64, "-1": 2.08}, "formation_energy_with_fermi_level_in_mid_gap_eV": 1.27, "growth_for_these_energies": {"favours_the_defect": "most", "chemical_potentials_from_elements_at_0_K_eV": {"H": -0.71}, "in_equilibrium_with": ["H₂ gas at 1000 K and 1 bar"]}}, "structure": {"cell": {"a": 4.046, "c": 9.678}, "sites": [["Rb", "1a", 0, 0, 0], ["Na", "1b", 0, 0, 0.5], ["Zn", "2d", "1/3", "2/3", 0.2854], ["P", "2d", "1/3", "2/3", 0.7206]], "relaxed_in": "r²SCAN", "starting_structure": "a calculated one from the Open Quantum Materials Database"}, "ground_state": {"method": "r²SCAN", "program": "our DFT code", "energy_above_hull_meV_per_atom": 0, "magnetic_order": "none"}, "notes_on_the_results": {"notes": ["Aligned by the mean electrostatic potential, HSE06's valence-band top lies 0.30 eV below r²SCAN's, and its conduction-band bottom level with r²SCAN's, whose gap is 1.31 eV with the supercell's settings. Unless it is said below, a deep level stays put while those edges move, so its depth changes by that edge's shift.", "The level (+1/−1) is where those two charges cross, but the charge 0 may be stable between them, since the search for a trapped hole found only one that has at most a quarter of its orbital on any one atom, and whose depth this method can't give. The charge of +1 may not be stable at all, since the state at a charge of 0 may lie lower.", "At a charge of +1, it has 1 P at 1.44 Å. At a charge of −1, it has 1 Zn at 1.62 Å.", "These further numbers aren't settled. A state at a charge of 0 isn't counted, since a carrier might trap itself more deeply. If it is counted, then by r²SCAN's own states, at +1, 0 and −1, (0/−1) lies 0.03 eV inside the valence band. A carrier in a wide orbital is counted from its band edge there, and moves with it from r²SCAN to HSE06. The energy of an electron in a wide orbital depends on the cell. At its one k-point, the perfect crystal's lowest empty level lies 0.23 eV above the conduction-band bottom. At a charge of 0 the search for a trapped hole found one that is bound by 0.08 eV, but only 22% of it lies on its leading atom. The distortion that traps the hole costs 0.29 eV, so that its light would peak at 1.24 eV."]}, "run_times": {"this_property": ["Our DFT code, r²SCAN single point (6 atoms, 72 k-points): 6 s on 4 vCPUs (Intel Xeon).", "Our DFT code, HSE06 single point with band energies (6 atoms, 144 k-points, bands at 4 k-points): 75 s on 16 vCPUs (Intel Xeon).", "Our DFT code, r²SCAN single point with band energies (6 atoms, 144 k-points, bands at 4 k-points): 6 s on 4 vCPUs (Intel Xeon).", "Our DFT code, r²SCAN DFPT Γ-point phonons, permittivity and Born charges with their ground state (6 atoms, 243 k-points, 576-point k-mesh for the density and further k-points of its own for the field's response): 56 s on 16 vCPUs (Intel Xeon).", "pydefect, finite-size charge corrections, 17 runs: 1 to 5 s each on 4 vCPUs (AMD EPYC), summing to 41 s.", "Its runs, timed or not, include those on the perfect crystal, and any on an element, but not those behind its hull of competing phases."]}}